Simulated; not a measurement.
{"step": "Al(C2H5)F2* → Al(C2H5)F* + F*", "face": "NiAl(100)", "about": "Part of a network of reactions for the thermal atomic layer deposition of NiAl on itself. The slab was cut from the crystal at rev-vdW-DF2's lattice (a = 2.881 Å), and is 8.6 Å thick, with its lowest 57% of atoms held and Al outermost. In rev-vdW-DF2 its surface energy is 26% above that of the lowest face that was tried, (110), at chemical potentials midway between those of the film's equilibria with its two neighbouring solids. In rev-vdW-DF2's tests of this slab with Cl, CO and an adatom, a finer k-mesh than the energies' moved an energy of adsorption by up to 0.02 eV (1.4%), a wider cell (where the site was the same) by 0.007 eV (0.4%), and more held layers by 0.03 eV (1.9%), where the percentages are of those energies' mean size.", "method": "Plane-wave PAW DFT in our DFT code. rev-vdW-DF2 made the structures and vibrations, from starts that learned potentials proposed, and r²SCAN+rVV10, optB88-vdW and RPBE are single points on those structures. optB88-vdW is close kin to rev-vdW-DF2, so their agreement shows little, and RPBE has no dispersion, so it binds large fragments too weakly. A star marks what is adsorbed. Each fragment is alone in its cell on a clean face, where a film that grows is crowded and rough. Energies are electronic, with no zero-point energy unless they say so. The slab is Al48Ni36, with its lowest 48 atoms held, in a cell of 1.00 nm² by 27.5 Å, with a dipole correction. Its k-mesh is 2×2 shifted for structures and 3×3 shifted for energies, which are extrapolated from a Gaussian smearing of 0.2 eV. Each energy had a search for lower electronic states. rev-vdW-DF2's also tested for a magnet, and the other methods have spin only where it found one. Wavenumbers are with the slab held still, so by the reduced mass the stretch of a bond to one of its atoms is too low, by up to about half where that atom is much the lighter. Reactants and products are each at their lowest found, and apart, from runs that aren't among those timed here. Free molecules and solids were relaxed in rev-vdW-DF2 too, in cells and meshes of their own, and each method has one cutoff for them and the slab. Atoms count as bonded within 1.22 times the sum of their covalent radii plus 0.1 Å, and hollows of different stacking aren't told apart.", "search": "The learned potential PET-MAD began 18 scans and 40 guesses with the bonds half made, and refined the lowest, which it also tried at 24 other places. Another learned potential climbed from 32 copies of the lowest tops. DFT tried 3 of the lowest paths, and a lower one may exist. Moves between sites and conformers are taken to be faster than the step. One calculator jumped between all these structures, which is the likely cause of any warning on its trajectory's energy.", "known_errors": ["Against 15 barriers of small molecules on Ru, Rh, Ir and NiAl, derived from measurements (three are those of functionals that match molecular beams, one of them RPBE), the mean absolute error was 0.41 eV (46% of the mean size) in rev-vdW-DF2, 0.50 (55%) in r²SCAN+rVV10, 0.35 (39%) in optB88-vdW and 0.16 (18%) in RPBE. On average rev-vdW-DF2 put the 7 from the gas 0.56 eV (77%) too low, the 5 splittings on the surface 0.29 eV (31%) too low and the 3 recombinations 0.28 eV (22%) too high. In rev-vdW-DF2, 29 differences between them of over 0.2 eV (0.87 on average) were 58% off, and 86% had the right sign. So rev-vdW-DF2 missed our pass mark (0.2 eV and 25%, with differences under 50% off and 85% right in sign). RPBE met it. Trends between faces are barely tested. No measured case had a halogen, a precursor or a large ligand, or was on Mo or a silicide.", "In all 26 whole reactions that were checked against tabulated enthalpies (of metal halides, carbonyls and RuO₄), all four methods put the way from the gaseous precursor to the film too far uphill, by a mean 1.6 to 1.9 eV a molecule (47% to 57% of the mean size). Their spread doesn't show this error, and how it's shared among the steps is unknown.", "A random 162 steps were searched again on PET-MAD alone, about three times as hard and from another seed. In rev-vdW-DF2 its top was over 0.1 eV lower (about 14% of a typical barrier) in 24, and that much higher in 11. Only 10 of the lower ones were converged saddles that lead to the products, and those were at most 0.5 eV lower.", "As a test of the program alone, VASP made r²SCAN+rVV10 single points on the same structures for 1099 steps of smaller fragments without spin. Its barriers differed from our DFT code's by a mean 0.004 eV (0.6% of their mean size), and by at most 0.03."], "outcome": "The top is a saddle that was converged on DFT's forces, with a negative curvature along its mode. DFT relaxations from its two sides gave the structures before and after it. Those could stop at 0.05 eV/Å, so either may be a shelf and no true minimum.", "top_above_the_reactants_eV": {"rev-vdW-DF2": 0.42, "r²SCAN+rVV10": 0.56, "optB88-vdW": 0.4, "RPBE": 0.32, "range": "0.24 eV, 56% of their mean size (0.16 eV without RPBE)"}, "top_above_the_free_molecule_eV": {"rev-vdW-DF2": -2.14, "r²SCAN+rVV10": -2.38, "optB88-vdW": -2.25, "RPBE": -1.51, "range": "0.87 eV, 42% of their mean size (0.24 eV without RPBE)", "signs": "agree"}, "reaction_energy_eV": {"rev-vdW-DF2": 0.09, "r²SCAN+rVV10": 0.17, "optB88-vdW": 0.09, "RPBE": -0.04, "range": "0.21 eV, of values near zero (0.08 eV without RPBE)", "signs": "differ, but only by RPBE's"}, "rates": {"about": "By transition-state theory, at kT/h over the highest in free energy of the top and the two sides, with no tunnelling, diffusion or count of equivalent paths. Where two fragments meet, a constant is per site, and is to be multiplied by both coverages. The adsorbate's atoms vibrate harmonically on a rigid slab, with imaginary modes and those under 50 cm⁻¹ raised to that, which understates the entropy of what is loosely bound.", "°C": [200, 300, 400], "forward": {"rev-vdW-DF2_zero_point_change_to_the_top_eV": -0.02, "rev-vdW-DF2_prefactor_over_the_top_at_300_°C_per_s": "7.2e+12", "log10_rate_constant_per_s": {"rev-vdW-DF2": [8.5, 9.3, 9.9], "r²SCAN+rVV10": [7.0, 8.1, 8.8], "optB88-vdW": [8.8, 9.5, 10.0], "RPBE": [9.6, 10.2, 10.6], "range": [2.6, 2.1, 1.8], "range_without_RPBE": [1.8, 1.4, 1.2]}}, "backward": {"rev-vdW-DF2_zero_point_change_to_the_top_eV": 0.0, "rev-vdW-DF2_prefactor_over_the_top_at_300_°C_per_s": "1.3e+12", "log10_rate_constant_per_s": {"rev-vdW-DF2": [8.6, 9.2, 9.6], "r²SCAN+rVV10": [7.8, 8.6, 9.1], "optB88-vdW": [8.8, 9.4, 9.8], "RPBE": [8.2, 8.9, 9.4], "range": [1.0, 0.8, 0.7], "range_without_RPBE": [1.0, 0.8, 0.7]}}, "from_the_gas": {"about": "Of an ideal gas that is trapped at every collision, and then either leaves or takes this step, on 15 sites a nm².", "collisions_per_site_and_s_at_10_Pa": [8300.0, 7600.0, 7000.0], "log10_chance_per_collision": {"rev-vdW-DF2": [0.0, 0.0, 0.0], "r²SCAN+rVV10": [0.0, 0.0, 0.0], "optB88-vdW": [0.0, 0.0, 0.0], "RPBE": [0.0, 0.0, 0.0], "range": [0.0, 0.0, 0.0], "range_without_RPBE": [0.0, 0.0, 0.0]}}}, "in_rev-vdW-DF2": {"apart": {"Al(C2H5)F2*": "Al to 4 Al; F to 1 Al (×2)", "Al(C2H5)F*": "Al to 4 Al; F to 1 Al", "F*": "F to 1 Al"}, "along_the_path": {"before": {"eV_against_the_top_on_the_structures_mesh": -0.41, "parting_Al1–F10_Å": 1.89, "bonded": "Al to 3 Al; F to 1 Al (×2)"}, "top": {"eV_against_the_top_on_the_structures_mesh": 0.0, "parting_Al1–F10_Å": 3.09, "bonded": "Al to 2 Al; F to 1 Al (×2)"}, "after": {"eV_against_the_top_on_the_structures_mesh": -0.23, "parting_Al1–F10_Å": 4.56, "bonded": "Al to 4 Al; F to 1 Al (×2)"}}, "at_the_top": {"bonds_to_the_slab_Å": {"Al1–Al(s)": [2.51, 3.09], "F9–Al(s)": [1.86], "F10–Al(s)": [1.72]}, "own_bonds_Å": {"Al1–C2": 1.96, "C2–C5": 1.54, "Al1–F9": 1.87}, "bader_charge_e": -1.55, "bader_charges_e": {"Al1": 1.02, "C2": -0.68, "C5": 0.04, "F9": -0.97, "F10": -0.92}, "work_function_eV": {"clean": 4.22, "with_it": 4.18}, "largest_move_of_a_slab_atom_Å": 0.15, "wavenumbers_cm-1": "53i 45 62 82 102 114 130 142 166 223 284 382 418 523 593 609 904 935 980 1173 1213 1369 1395 1450 1458 2914 2930 2958 2985 2999", "structure_Å": "Al1 0.00 0.00 2.33; C2 -0.08 -0.11 4.28; H3 -1.13 0.05 4.60; H4 0.48 0.75 4.67; C5 0.47 -1.42 4.87; H6 1.52 -1.59 4.58; H7 -0.10 -2.30 4.53; H8 0.43 -1.42 5.97; F9 1.61 -0.82 1.86; F10 1.08 2.85 1.85; Al(s) -0.65 0.67 0.00; Al(s) 1.84 -0.91 0.02; Al(s) 1.04 3.00 0.14"}}, "notes": ["No barrier was sought between the gas and its adsorbed state."], "run_times": ["a search for a fragment's poses with the learned potential PET-MAD (94 atoms): 869 s on 16 vCPUs (Intel Xeon).", "a search for a step's saddles with the learned potential PET-MAD (94 atoms): 1,527 s on 16 vCPUs (Intel Xeon).", "rev-vdW-DF2 search for a saddle and its ends in our DFT code, with the learned potential PET-MAD choosing the steps (94 atoms): 1,423 s on 16 vCPUs (Intel Xeon).", "rev-vdW-DF2 relaxation of a slab in our DFT code (84 atoms): 53 s on 16 vCPUs (Intel Xeon).", "rev-vdW-DF2 single point on a slab in our DFT code, with a search for lower electronic states, 3 runs (84 to 94 atoms): 37 to 350 s each on 16 vCPUs (AMD EPYC, Intel Xeon).", "r²SCAN+rVV10 single point on a slab in our DFT code, with a search for lower electronic states, 2 runs (84 to 94 atoms): 130 to 316 s each on 16 vCPUs (AMD EPYC, Intel Xeon).", "optB88-vdW single point on a slab in our DFT code, with a search for lower electronic states, 2 runs (84 to 94 atoms): 69 to 73 s each on 16 vCPUs (AMD EPYC, Intel Xeon).", "RPBE single point on a slab in our DFT code, with a search for lower electronic states, 2 runs (84 to 94 atoms): 36 to 44 s each on 16 vCPUs (AMD EPYC, Intel Xeon).", "searches for saddles and their ends with a learned potential, and not DFT (94 atoms): 23 s on one shared H100.", "rev-vdW-DF2 force constants of an adsorbate by finite differences in our DFT code, 2 runs (94 atoms): 395 to 525 s each on 16 vCPUs (AMD EPYC)."]}